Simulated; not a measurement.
{"formula": "BaMg(CO3)2", "space_group": "R-3c", "property": "point defect", "of": {"defect": "Cl on O's site"}, "method": {"name": "r²SCAN supercell at one k-point, searched from several starting structures in PBEsol, corrected for its size, and set against HSE06's band edges", "program": "VASP 6.6.1, with our DFT code for the band edges and the permittivity, and pydefect 0.10.1 for the correction"}, "notes": ["Charges from +1 to −3 were calculated, in a supercell of 80 atoms whose images lie 10.0 Å apart. There, at one mean-value k-point, away from Γ, VASP relaxed 19 defect structures with PBEsol, and then, with r²SCAN, the best at each charge that the defect held. A relaxation stops, often at its first step in the second functional, once it is predicted to gain under 4 meV more in the first or 8 meV in the second, and that gain is counted. One that runs out of steps may have up to 50 meV left. The size correction (after Kumagai and Oba) uses a static permittivity of 8.6 to 13.8 by axis.", "A charge more negative than −1 would be unusual for this defect, and isn't counted. Its last electrons may be trapped on the host's atoms beside it. Whether a charge more negative than −1 is stable isn't known, since that turns on an energy that this method can't give.", "Cl₂ and O₂ are taken as no richer than at 1000 K and 1 bar, and all else is at 0 K.", "The remaining notes are on the crystal's structure and ground state.", "The gap in r²SCAN is typically 20 to 30% too narrow, by our tests."], "caution": "Some of these results are doubtful; see the notes after them.", "values": {"host_band_gap_eV": 6.28, "stable_charges": [1, 0, -1], "further_charges_may_be_stable": true, "transition_levels": [{"charges": "+1/0", "above_valence_band_eV": 3.49, "below_conduction_band_eV": 2.78}, {"charges": "0/-1", "above_valence_band_eV": 3.5, "below_conduction_band_eV": 2.77}], "formation_energy_with_fermi_level_at_valence_band_top_eV": {"+1": 0.07, "0": 3.56, "-1": 7.06}, "formation_energy_with_fermi_level_in_mid_gap_eV": 3.2, "growth_for_these_energies": {"favours_the_defect": "most", "chemical_potentials_from_elements_at_0_K_eV": {"Cl": -1.4, "O": -2.05}, "in_equilibrium_with": ["elemental C", "solid BaCO₃ from the Materials Project", "solid CO₂ from the Materials Project", "solid Ba₃(CO₃)Cl₄ from the Materials Project"]}, "unpaired_electrons": {"+1": 0, "0": 1, "-1": 0}, "capture_of_a_carrier": {"charge_before": 0, "captures": "hole", "zero_phonon_line_eV": 3.49, "relaxation_energy_eV": 2.78, "mean_phonon_energy_meV": 65, "huang_rhys_factor": 42.7, "classical_barrier_to_nonradiative_capture_eV": 0.05, "emission_peak_if_radiative_eV": null, "emission_width_at_300_K_eV": null}}, "structure": {"cell": {"a": 5.025, "c": 33.491}, "sites": [["Ba", "6a", 0, 0, 0.25], ["Mg", "6b", 0, 0, 0], ["C", "12c", 0, 0, 0.1306], ["O", "36f", 0.0418, 0.482, 0.2962]], "relaxed_in": "r²SCAN", "starting_structure": "a calculated one from the Materials Project"}, "ground_state": {"method": "r²SCAN", "program": "our DFT code", "energy_above_hull_meV_per_atom": 1, "magnetic_order": "none"}, "notes_on_the_results": {"notes": ["Aligned by the mean electrostatic potential, HSE06's valence-band top lies 0.90 eV below r²SCAN's, and its conduction-band bottom 0.44 eV above r²SCAN's, whose gap is 4.94 eV with the supercell's settings. Unless it is said below, a deep level stays put while those edges move, so its depth changes by that edge's shift.", "At a charge of +1, it has 1 C at 1.82 Å and 1 Mg at 2.48 Å, where O had 1 C at 1.28 Å and 1 Mg at 2.06 Å, and lies 0.3 Å off the site. At a charge of 0, with one unpaired electron and 53% of the atoms' spin on one C, it has 1 Mg at 2.35 Å, 2 C at 2.52 to 3.00 Å, 1 O at 2.83 Å and 2 Ba at 2.87 to 3.03 Å, where O had 1 C at 1.28 Å, 1 Mg at 2.06 Å, 2 Ba at 2.79 to 3.12 Å and 1 O at 2.85 Å, and lies 0.7 Å off the site, and one O atom has moved 0.7 Å away from the defect's site. At a charge of −1, it has 1 Mg at 2.43 Å, 2 O at 2.83 to 2.86 Å, 1 C at 3.03 Å and 2 Ba at 3.04 to 3.13 Å, where O had 1 C at 1.28 Å, 1 Mg at 2.06 Å, 2 O at 2.22 to 2.85 Å and 2 Ba at 2.79 to 3.12 Å, and lies 0.4 Å off the site, and one C atom has moved 2.1 Å away from the defect's site. At a charge of −2, with one unpaired electron and 54% of the atoms' spin on one C, it has 1 Mg at 2.38 Å, 2 C at 2.84 to 3.08 Å, 2 O at 2.86 Å and 3 Ba at 3.06 to 3.30 Å, where O had 1 C at 1.28 Å, 1 Mg at 2.06 Å, 2 Ba at 2.79 to 3.12 Å and 2 O at 2.85 Å, and lies 1.4 Å off the site, and 2 O atoms have moved 1.3 Å off their sites. At a charge of −3, it has 1 Mg at 2.37 Å, 2 O at 2.69 to 2.85 Å, 3 C at 2.86 to 3.29 Å and 3 Ba at 2.92 to 3.34 Å, where O had 1 C at 1.28 Å, 1 Mg at 2.06 Å, 2 Ba at 2.79 to 3.12 Å and 2 O at 2.85 Å, and lies 1.1 Å off the site, and one O atom has moved 1.3 Å off its site.", "At a charge of 0 the defect can capture a hole from the valence-band top, which frees 3.49 eV. The atoms then move, by 6.6 amu^½ Å in mass-weighted distance, and give 2.78 eV to phonons, so the emission peaks at 0.72 eV. Of that relaxation, 0.46 eV is the correction for the cell's size, mostly for the ions' polarisation beyond it. The motion and its forces are only those within the cell. By the forces that set off that motion, the phonons' mean energy is 65 meV, and so the Huang–Rhys factor is 43. That makes the band 1.00 eV wide at half its height in the cold, and 1.08 eV at 300 K. The two states' parabolas cross 0.05 eV up, which is the classical barrier to capture without light. Any error in HSE06's gap passes into these energies. Stiff modes rule the phonons' mean energy, so the Huang–Rhys factor is a lower bound. By these energies so much of what the capture frees goes to phonons that it would hardly give light, so its peak and width are only for information. The hole is taken from its band's edge, though by this method it first traps itself in this crystal, by 0.89 eV, which would lower the zero-phonon line by as much. In our tests in GaN, this method's emission peaks were 0.15 to 0.9 eV too low.", "At a charge of −3 at least one starting structure didn't settle, or rearranged the whole cell, and is left out.", "These numbers aren't settled, and are only for information. With the Fermi level at the valence-band top, the formation energy came out at 12.55 eV at a charge of −2 and 18.53 eV at −3. Counted from the valence-band top, the runs put the level (−1/−2) at 5.49 eV and the level (−2/−3) at 5.97 eV.", "The charge 0 is stable by only 0.01 eV, which is within this method's error, so it may not be stable at all. Only the nearest neighbours are listed, so longer bonds may be left out. HSE06 often makes so wide a gap too narrow, by a few tenths of an eV or, in the widest, by over 2 eV, so levels may lie further from one edge or both than is given, and one just inside the true gap may be missed. The edges' error also passes into the formation energies of charged states, and of those with a shallow or localised carrier."], "on_the_method": {"known_error": "Twenty donors' levels were 0.15 eV from measured ones on average, but the seven deeper than 0.1 eV were 0.4 off and the worst 1.4; formation energies were 0.5 eV off for Schottky and Frenkel pairs, nearly all in halides, and a like calculation of neutral oxygen vacancies was 0.8 eV off."}}, "run_times": {"this_property": ["Our DFT code, r²SCAN single point (20 atoms, 49 k-points): 8 s on 4 vCPUs (AMD EPYC).", "Our DFT code, HSE06 single point (20 atoms, 25 k-points): 23 s on 16 vCPUs (AMD EPYC).", "Our DFT code, r²SCAN single point with band energies (20 atoms, 100 k-points, bands at 4 k-points): 11 s on 4 vCPUs (AMD EPYC).", "Our DFT code, r²SCAN DFPT Γ-point phonons, permittivity and Born charges with their ground state (20 atoms, 49 k-points, further k-points of its own for the field's response): 29 s on 16 vCPUs (AMD EPYC).", "pydefect, finite-size charge corrections, 26 runs: 2 to 4 s each on 4 vCPUs, summing to 62 s.", "Its runs, timed or not, include those on the perfect crystal, and any on an element, but not those behind its hull of competing phases."]}}